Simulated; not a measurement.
{"formula": "BaMg5As4", "space_group": "P-3m1", "property": "electronic permittivity and Born charges", "method": {"name": "HSE06 perturbation theory, with the ions held, on the structure from r²SCAN", "program": "dft", "known_error": "In our tests of HSE06 on 19 crystals without moments, the electronic permittivity was typically 2% from the measured one, and at worst 35% too low."}, "notes": ["The indices and the reflectance, at normal incidence, hold well below the gap and above the vibrations, and the polarisability is by Clausius and Mossotti's relation. A single permittivity is a mean over directions, and the single index and the reflectance follow from the mean electronic permittivity. The principal indices are listed lowest first, and the birefringence is their spread.", "Tensors have x along a and y in the plane of a and b, and a Born tensor is that of the atom at its site's listed position, with a row for each direction of the field. An element's sites are numbered in the structure's order.", "The structure's stability wasn't tested in HSE06.", "The remaining notes are on the crystal's structure and ground state.", "The gap in r²SCAN is typically 20 to 30% too narrow, by our tests."], "caution": "Some of these results are doubtful; see the notes after them.", "structure": {"cell": {"a": 4.373, "c": 14.499}, "sites": [["Ba", "1a", 0, 0, 0], ["Mg", "1b", 0, 0, 0.5], ["Mg", "2d", "1/3", "2/3", 0.2051], ["Mg", "2d", "1/3", "2/3", 0.6627], ["As", "2d", "1/3", "2/3", 0.3931], ["As", "2d", "1/3", "2/3", 0.8507]], "relaxed_in": "r²SCAN", "starting_structure": "a calculated one, made by putting other elements into a structure from the Materials Project or the Crystallography Open Database and relaxing it with the learned potential PET-OMat"}, "values": {"electronic_permittivity": 8.56, "refractive_index": 2.93, "principal_refractive_indices": [2.888, 2.888, 3.0], "birefringence": 0.112, "reflectance_below_the_gap": 0.241, "electronic_polarisability_Å3_per_formula_unit": 41.0, "electronic_permittivity_tensor": [[8.34, 0, 0], [0, 8.34, 0], [0, 0, 9.0]], "born_charges_e": [{"site": "Ba", "mean": 2.8, "tensor": [[2.35, 0, 0], [0, 2.35, 0], [0, 0, 3.7]]}, {"site": "Mg1", "mean": 2.71, "tensor": [[2.87, 0, 0], [0, 2.87, 0], [0, 0, 2.38]]}, {"site": "Mg2", "mean": 1.59, "tensor": [[1.65, 0, 0], [0, 1.65, 0], [0, 0, 1.46]]}, {"site": "Mg3", "mean": 1.87, "tensor": [[1.87, 0, 0], [0, 1.87, 0], [0, 0, 1.88]]}, {"site": "As1", "mean": -3.09, "tensor": [[-3.23, 0, 0], [0, -3.23, 0], [0, 0, -2.81]]}, {"site": "As2", "mean": -3.12, "tensor": [[-2.9, 0, 0], [0, -2.9, 0], [0, 0, -3.57]]}]}, "ground_state": {"method": "r²SCAN", "program": "dft", "energy_above_hull_meV_per_atom": 27, "magnetic_order": "none"}, "notes_on_the_results": {"notes": ["Those differ slightly, which adds to the error of any difference between the runs, and can by itself fail a check.", "The field's first k-mesh was too coarse, so HSE06's response is from a finer one.", "Where the gap without exact exchange is narrow or closed, as it is here, HSE06's electronic permittivity can be far off."]}, "run_times": {"this_property": ["HSE06 single point (10 atoms, 36 k-points): 10 s on 16 vCPUs (AMD EPYC).", "HSE06 DFPT permittivity and Born charges with their ground state, 2 runs (10 atoms): 3.9 min (36 k-points) and 14 min (98 k-points, 400-point k-mesh for the field's response in a reduced basis, 1,944-point k-mesh for the sum of the electric susceptibility, 9-point k-mesh for the exact exchange in that response) on 32 vCPUs (AMD EPYC).", "r²SCAN DFPT permittivity and Born charges with their ground state (10 atoms, 36 k-points): 99 s on 4 vCPUs (Intel Xeon).", "r²SCAN DFPT permittivity and Born charges with their ground state (10 atoms, 72 k-points, 300-point k-mesh for the density and further k-points of its own for the field's response): 36 s on 16 vCPUs (AMD EPYC).", "Together these used 9.9 vCPU-hours."]}}